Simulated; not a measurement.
{"formula": "PuSi", "space_group": "Pnma", "property": "surface energy and work function", "of": {"face": "(1 0 0)", "termination": "Pu, with Si at 1.18 Å beneath it as cut"}, "method": {"name": "r²SCAN on a slab", "program": "dft", "known_error": "In our r²SCAN tests on four faces of Fe and Ni, work functions were 0.25 to 1.0 eV too low, and Fe's mean surface energy matched measurement; other magnets' are untested."}, "notes": ["The slab was started in the crystal's magnetic order, and no other was tried at the face.", "Its f electrons can settle in other orbitals than the crystal's, which isn't checked directly. In our tests that moved a metal's surface energy by about 0.1 J/m², and made an oxide's far too high.", "The surface stress is rough: in our test on one face of a metal, it went from 0.8 to 1.9 N/m with the mesh and the thickness.", "The moments are sizes, for each element's outermost atoms, however deep those lie. Each is within a sphere whose radius is about 0.4 of its atom's shortest bond, so a change in that bond at the face changes the value by that alone.", "The cut breaks 27.0 Pu–Si (3.03 to 3.14 Å) and 18.0 Pu–Pu (3.67 Å) bonds per nm², for the two new faces together.", "The slab is bare and stoichiometric. A learned potential (PET-OMat) chose its cut and starting positions, from which r²SCAN relaxed it. A reconstruction may have been missed, and no other thickness was tried.", "The values leave out spin–orbit coupling.", "The remaining notes are on the crystal's structure and ground state.", "A partly filled 5f shell has several states in r²SCAN, and a calculation can end in one that is up to 0.1 eV per atom above the lowest, with another gap and another ranking of the magnetic orders. In our tests, r²SCAN's volumes for metals with moments on plutonium ran from 6% too small to 10% too large.", "The ground state's moments on plutonium are the spins alone, without the orbital moments that spin–orbit coupling brings. The real moments on plutonium, and their order, may be quite different, and in many such metals they vanish.", "DFT can miss strong correlation in the 5f bands of plutonium, so the real states at the Fermi level may be quite different.", "r²SCAN can give a metal moments that are too large, or that the real one lacks, and can choose the wrong order."], "caution": "The crystal's structure or ground state is in some doubt; see the notes after the results.", "structure": {"cell": {"a": 8.057, "b": 3.839, "c": 5.796}, "sites": [["Pu", "4c", 0.1775, 0.25, 0.1059], ["Si", "4c", 0.0316, 0.25, 0.6186]], "relaxed_in": "r²SCAN", "starting_structure": "a measured one from the Crystallography Open Database", "slab": {"atoms": 16, "thickness_A": 16.1, "surface_cell": {"a": 3.84, "b": 5.8, "gamma": 90.0}}}, "values": {"surface_energy_J_per_m2": 1.53, "work_function_eV": 2.28, "tensile_surface_stress_averaged_over_directions_N_per_m": 0.9, "outer_atoms_move_out_from_slab_middle_A": {"Pu": -0.16}, "moment_within_spheres_of_topmost_atoms_μB": {"Pu": 5.32}, "their_moment_within_spheres_in_the_crystal_μB": {"Pu": 5.08}}, "ground_state": {"method": "r²SCAN", "program": "dft", "energy_above_hull_meV_per_atom": 0, "magnetic_order": "ferromagnetic"}, "notes_on_the_results": {"notes": ["The remaining notes are on the crystal's structure and ground state.", "Spin–orbit coupling takes the ground state's density of states at the Fermi level from 0.40 to 0.75 per eV per atom. So large a change may come from a sharp peak, and is then unreliable."]}, "run_times": {"this_property": ["The learned potential PET-OMat, first guess at the structure, which DFT may not use (8 atoms): 11 s on 4 vCPUs (Intel Xeon).", "The learned potential PET-OMat, screening and relaxations of candidate slabs, 3 runs (at most 96 atoms): from 24 s (1 face) to 2.4 min (13 faces) on 16 vCPUs (AMD EPYC), summing to 3.2 min.", "r²SCAN relaxation in a fixed cell, 3 runs (spin-polarised, cell with vacuum): from 9.8 min (16 atoms, 50 k-points, 6 steps) to 30 min (32 atoms, 28 k-points, 6 steps) on 16 vCPUs (AMD EPYC), summing to 54 min.", "r²SCAN single point, with its SCF unconverged (32 atoms, 50 k-points, spin-polarised, cell with vacuum): 15 min on 16 vCPUs (AMD EPYC).", "r²SCAN single point (32 atoms, 50 k-points, spin-polarised, cell with vacuum): 27 min on 32 vCPUs (AMD EPYC).", "r²SCAN single point, 5 runs (spin-polarised): from 69 s (8 atoms, 1,350 k-points) to 42 min (16 atoms, 150 k-points, cell with vacuum) on 16 vCPUs, summing to 57 min.", "Together these used 49 vCPU-hours.", "These runs were for 3 cuts of its faces together."]}}